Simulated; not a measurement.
{"formula": "C13H11CuNO4", "space_group": "Cc", "property": "Bader charges", "method": {"name": "r²SCAN+rVV10, with Bader's analysis of the density", "program": "our DFT code", "known_error": "In our tests on over 100 crystals, our DFT code's and VASP's mean charges of an element differed by 0.01 e in the median, and by about 0.3 e at most, in perchlorates, where our DFT code's match a calculation with all the electrons."}, "notes": ["Sites are numbered by element in the order of the structure's list, and are given only where an element's atoms differ by 0.05 e or more.", "A Bader charge is not an oxidation state: in a salt it's usually smaller, and in an alloy it also counts how the atoms share the space.", "Our own script averages the atoms' charges, and gives any maximum of the density on a bond between two like atoms of a non-metal or metalloid to those atoms.", "The remaining notes are on the crystal's structure and ground state.", "r²SCAN binds monovalent Cu in oxides too weakly against divalent Cu and the metal, by about 0.1 eV for each Cu atom in our test against measurement. So it makes Cu₂O unstable against CuO and Cu, though the real one is stable.", "Without a U, the gap in r²SCAN+rVV10 of a compound with moments on an open d shell can be several times too narrow.", "r²SCAN+rVV10 can choose the wrong magnetic order, or give one to a crystal that really has none."], "caution": "The crystal's structure or ground state is in some doubt; see the notes after the results.", "structure": {"cell": {"a": 6.929, "b": 28.606, "c": 5.687, "beta": 101.71}, "sites": [["N", "4a", -0.0037, 0.0837, 0.0189], ["H", "4a", 0.0577, 0.4073, 0.0952], ["H", "4a", 0.0735, 0.4783, 0.848], ["H", "4a", 0.2548, 0.2091, 0.0646], ["H", "4a", 0.1989, 0.2628, 0.7545], ["H", "4a", 0.2208, 0.4457, 0.527], ["H", "4a", 0.2763, 0.3167, 0.09], ["H", "4a", 0.2755, 0.3947, 0.7036], ["H", "4a", 0.3334, 0.3659, 0.3201], ["H", "4a", 0.4277, 0.0214, 0.8034], ["H", "4a", 0.4351, 0.2481, 0.4899], ["H", "4a", 0.472, 0.1521, 0.2732], ["Cu", "4a", 0.2202, 0.0461, 0.1293], ["C", "4a", 0.0621, 0.1622, 0.5223], ["C", "4a", 0.1124, 0.1274, 0.7089], ["C", "4a", 0.1488, 0.2037, 0.1786], ["C", "4a", 0.1958, 0.1711, 0.3666], ["C", "4a", 0.295, 0.1036, 0.7362], ["C", "4a", 0.3391, 0.2812, 0.7877], ["C", "4a", 0.3392, 0.4266, 0.6447], ["C", "4a", 0.375, 0.1457, 0.3978], ["C", "4a", 0.3834, 0.3122, 0.9771], ["C", "4a", 0.4236, 0.1133, 0.5751], ["C", "4a", 0.4136, 0.4577, 0.8607], ["C", "4a", 0.4724, 0.2727, 0.6368], ["C", "4a", 0.4732, 0.3847, 0.3537], ["O", "4a", 0.0905, 0.0269, 0.388], ["O", "4a", 0.3003, 0.4667, 0.9981], ["O", "4a", 0.3559, 0.0722, 0.8991], ["O", "4a", 0.4568, 0.0088, 0.2356]], "relaxed_in": "r²SCAN+rVV10", "starting_structure": "a measured one from the Crystallography Open Database"}, "values": {"mean_charges_e": {"N": -1.27, "H": 0.17, "Cu": 1.2, "C": 0.24, "O": -1.23}, "charges_of_unlike_sites_e": {"H1": 0.09, "H2": 0.65, "H3": 0.05, "H4": 0.05, "H5": 0.11, "H6": 0.04, "H7": 0.05, "H8": 0.06, "H9": 0.64, "H10": 0.05, "H11": 0.05, "C1": -0.02, "C2": 0.0, "C3": -0.05, "C4": -0.01, "C5": 0.74, "C6": -0.05, "C7": 0.32, "C8": -0.05, "C9": -0.05, "C10": -0.06, "C11": 1.74, "C12": -0.04, "C13": 0.69, "O1": -1.22, "O2": -1.27, "O3": -1.21, "O4": -1.24}, "mean_basin_volumes_Å3": {"N": 11.9, "H": 5.6, "Cu": 10.7, "C": 9.7, "O": 14.7}}, "ground_state": {"method": "r²SCAN+rVV10", "program": "our DFT code", "energy_above_hull_meV_per_atom": 192, "magnetic_order": "ferromagnetic", "kind_of_order_is_decided_in_this_method": false}, "notes_on_the_results": {"notes": ["The basins leave out 2% of the cell, where the density is under 0.001 electrons per bohr³.", "The remaining notes are on the crystal's structure and ground state.", "Its volume ends 6% smaller than in the measured structure from which it began. The calculation leaves out thermal and zero-point expansion.", "The magnetic order is undecided, since the lowest states are too close to rank with confidence."]}, "run_times": {"this_property": ["Our DFT code, r²SCAN+rVV10 single point with Bader charges (60 atoms, 80 k-points, spin-polarised): 2.9 min on 16 vCPUs (AMD EPYC)."]}}